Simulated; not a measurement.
{"formula": "NiAsSe", "space_group": "Pca2_1", "property": "Bader charges", "method": {"name": "r²SCAN, with Bader's analysis of the density", "program": "our DFT code", "known_error": "In our tests on over 100 crystals, our DFT code's and VASP's mean charges of an element differed by 0.01 e in the median, and by about 0.3 e at most, in perchlorates, where our DFT code's match a calculation with all the electrons."}, "notes": ["A Bader charge is not an oxidation state: in a salt it's usually smaller, and in an alloy it also counts how the atoms share the space.", "Our own script averages the atoms' charges, and gives any maximum of the density on a bond between two like atoms of a non-metal or metalloid to those atoms.", "Electrons between the atoms, as in an electride, count as an atom's unless the density has a maximum there."], "values": {"mean_charges_e": {"Ni": 0.28, "As": 0.09, "Se": -0.38}, "mean_basin_volumes_Å3": {"Ni": 11.4, "As": 18.1, "Se": 20.3}}, "structure": {"cell": {"a": 5.838, "b": 5.858, "c": 5.828}, "sites": [["Ni", "4a", 0.0033, 0.2452, 0], ["As", "4a", 0.1226, 0.1238, 0.3758], ["Se", "4a", 0.1194, 0.6318, 0.118]], "relaxed_in": "r²SCAN", "starting_structure": "a calculated one from the Alexandria database"}, "ground_state": {"method": "r²SCAN", "program": "our DFT code", "energy_above_hull_meV_per_atom": 0, "magnetic_order": "none"}, "run_times": {"this_property": ["Our DFT code, r²SCAN single point with Bader charges (12 atoms, 432 k-points): 2.2 min on 4 vCPUs (Intel Xeon)."]}}